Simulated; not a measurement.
{"formula": "C14H14CdN4O4", "space_group": "Iba2", "property": "spin–orbit splittings at the band edges", "method": {"name": "r²SCAN with spin–orbit coupling", "program": "dft", "known_error": "In our tests on 11 semiconductors with no atom heavier than tellurium, r²SCAN's split-off energies were typically 5% under the measured ones (in Carrier and Wei, arXiv:cond-mat/0403409), while its gaps are usually too narrow, and its spin splittings have had only one test against measurement (Sakano et al., arXiv:1205.3005)."}, "notes": ["The bands, and so the gap, were made self-consistent with spin–orbit coupling, with no atom moved.", "Coordinates of k are in the reciprocal axes of the conventional cell.", "The remaining notes are on the crystal's structure and ground state.", "The gap in r²SCAN+rVV10 is typically 20 to 30% too narrow, by our tests."], "values": {"r²SCAN_gap_without_the_coupling_eV": 3.07, "r²SCAN_gap_with_the_coupling_eV": 3.07, "valence_top_at": "Γ", "conduction_bottom_at": "zone-boundary point k = (0.5, 0.5, 0)", "valence_spin_splitting_meV": 0, "valence_spin_splitting_coefficient_α_eV_Å": "under 0.05", "conduction_spin_splitting_meV": 0, "conduction_spin_splitting_coefficient_α_eV_Å": "under 0.05"}, "structure": {"cell": {"a": 11.687, "b": 17.653, "c": 6.847}, "sites": [["Cd", "4a", 0, 0, 0.0062], ["C", "8c", 0.0399, 0.2803, 0.0399], ["C", "8c", 0.0537, 0.3578, 0.0378], ["C", "8c", 0.0985, 0.1513, 0.1225], ["C", "8c", 0.122, 0.2328, 0.125], ["C", "8c", 0.1503, 0.3914, 0.1242], ["C", "8c", 0.2206, 0.2656, 0.2042], ["C", "8c", 0.2349, 0.3435, 0.2041], ["O", "8c", 0.0244, 0.1251, 0.0072], ["O", "8c", 0.128, 0.0305, 0.2576], ["N", "8c", 0.1571, 0.1056, 0.2419], ["N", "8c", 0.1601, 0.4686, 0.1359], ["H", "8c", -0.0112, 0.3933, 0.9712], ["H", "8c", 0.0357, 0.2551, 0.476], ["H", "8c", 0.1195, 0.4984, 0.0309], ["H", "8c", 0.1982, 0.1271, 0.3599], ["H", "8c", 0.1875, 0.1318, 0.7638], ["H", "8c", 0.2383, 0.4897, 0.1752], ["H", "8c", 0.2112, 0.2694, 0.7627]], "relaxed_in": "r²SCAN+rVV10", "starting_structure": "a measured one from the Crystallography Open Database"}, "ground_state": {"method": "r²SCAN+rVV10", "program": "dft", "energy_above_hull_meV_per_atom": 239, "magnetic_order": "none"}, "notes_on_the_results": {"notes": ["Without the coupling, neither edge is a threefold level that lies clear of the other bands, so no split-off energy is given.", "Spins at the valence edge: the band's two branches lie within 1 meV of each other. Near Γ they have no splitting that is linear in k, or one with a coefficient under 0.05 eV Å. The fit gives about 0.010, which is too small to be resolved here.", "Spins at the conduction edge: the band's two branches lie within 1 meV of each other. Near the zone-boundary point k = (0.5, 0.5, 0) they have no splitting that is linear in k, or one with a coefficient under 0.05 eV Å."]}, "run_times": {"this_property": ["r²SCAN single point, 2 runs (74 atoms): 11 s (16 k-points) and 23 s (72 k-points) on 16 vCPUs (AMD EPYC).", "r²SCAN single point with band energies, 2 runs (74 atoms, 16 k-points, bands at 37 k-points): 36 to 40 s each on 16 vCPUs (AMD EPYC).", "r²SCAN+SOC single point with band energies (74 atoms, 16 k-points, with a search for the band edges over many further k-points): 3.0 min on 16 vCPUs (AMD EPYC).", "Together these used 78 vCPU-minutes."]}}